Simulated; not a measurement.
{"conductor": "TaC (rock salt)", "space_group": "Fm-3m (225)", "shape": "a free-standing (100) film", "atoms_in_the_bare_cut's_repeat": "Ta3C3", "nominal_thickness_nm_at_r²SCAN's_lattice": 0.67, "series": ["The (100) films of TaC (rock salt)", "Conductors' bare films of about 0.7 nm in thickness"], "about": "The ballistic conductance counts the channels that are open along the current, with the atoms at rest. It's the most that this perfect periodic structure could pass, with ideal contacts, and isn't a resistivity: a real line conducts far less once it's longer than a mean free path, and roughness can scatter its surface's states most.", "method": "Plane-wave PAW DFT in VASP, in r²SCAN, PBEsol, RPBE and PBEsol+SOC, at 450 eV, with the datasets C and Ta_pv, about 15 Å of vacuum and no dipole correction. The structure is r²SCAN's, and in PBEsol and RPBE it's scaled evenly to that method's own bulk volume, without being relaxed again. PBEsol+SOC adds spin–orbit coupling to PBEsol's converged potential, without further self-consistency. The self-consistent run, which gives the work function, has a Gaussian smearing of 0.06 eV, and k-points that span 60 Å or more. In its fixed potential we took the bands and their slopes at 306 k-points in r²SCAN, on a mesh that is 2 times as fine near the Fermi level. Our own script then continued each level linearly across its cell of that mesh, found the chemical potential at 300 K, and averaged the number of open channels over the electrons' energies. The bulk's values are calculated likewise, along the same direction. The nominal thickness is that of a layer that holds the conductor's atoms at the bulk's mean volume for an atom. The excess energy is at 0 K, over as much of the bulk crystal as its atoms make. 1 fΩ m² is 10⁻¹⁵ Ω m², and one quantum is 77.5 µS.", "structure_found_by": "It's a flat cut through the crystal. It keeps r²SCAN's bulk lattice along its plane, in the shortest repeat. PBEsol relaxed all its atoms, both as cut and from a shaken start with no symmetry. The shaken one ended no lower, to within 4 meV, so r²SCAN then relaxed the other. Longer repeats and other packings weren't searched, so it needn't be the lowest form, and a real film might reconstruct or break up. r²SCAN's relaxation has 0.1 eV of smearing, and k-points that span 40 Å or more. With those it also tried a start with parallel moments and one with mixed signs. No moment of 0.1 μB stayed that lowers the cell by 3 meV, so the final runs start with no spin.", "tests": "Our sums gave free electrons' exact conductance within 1% in one, two and three dimensions, but they can miscount at a node or a small gap, usually upwards, unless the mesh there is very fine. Several metals' bulk conductances are within about 1% of those that a second code, our DFT code, gave by another method, and CoSi's and CuAl2's within 3%. A finer mesh moved most tested bulks' by at most about 1%. In seven films, of Cu, Ru, Mo, NiAl, MoP, CoSi and NbAs, a cutoff of 600 eV, 5 Å more vacuum, denser k-points or a finer mesh for the bands moved r²SCAN's conductance by at most 1.1%, its excess energy by 0.4% and its work function by 0.03 eV (0.7%). ", "lab_check": "The conductance hasn't been checked against measurements. The work functions missed our check, on 24 clean faces of ten elements, in films of 1.5 nm or more, against Derry, Kern and Worth's recommended values (as arXiv:1902.07811 quotes them). On average r²SCAN's were 0.28 eV (5.9%) off, PBEsol's 0.20 eV (4.2%) and RPBE's 0.41 eV (8.7%), mostly too low, where our mark was 5%. Their changes between faces were 38 to 43% off, against a mark of 35%, though about 89% had the right sign.", "results": {"r²SCAN": {"ballistic_conductance_along": {"[011]": {"in_quanta_of_2e2_over_h_per_nm_of_width": 8.6, "per_area_of_the_cross_section_per_fOhm_m2": 0.995, "the_bulk's_per_fOhm_m2": 1.07, "over_the_bulk's": 0.927, "quanta_with_the_chemical_potential_shifted_by_eV": {"-0.2": 8.02, "-0.1": 8.34, "+0.1": 8.84, "+0.2": 9.05}, "conductivity_over_the_bulk's_if_all_states_had_one_lifetime": 0.777}, "[001]": {"in_quanta_of_2e2_over_h_per_nm_of_width": 7.65, "per_area_of_the_cross_section_per_fOhm_m2": 0.885, "the_bulk's_per_fOhm_m2": 0.941, "over_the_bulk's": 0.941, "quanta_with_the_chemical_potential_shifted_by_eV": {"-0.2": 7.35, "-0.1": 7.47, "+0.1": 7.83, "+0.2": 8.01}, "conductivity_over_the_bulk's_if_all_states_had_one_lifetime": 0.777}}, "density_of_states_at_the_chemical_potential_per_eV_and_atom_of_the_conductor": 0.287, "the_bulk's_density_of_states": 0.3, "work_function_eV": 3.41, "excess_energy_eV_per_atom": 0.339, "excess_energy_per_nominal_surface_J_m2": 1.63}, "PBEsol": {"lengths_scaled_by": 0.9945, "ballistic_conductance_along": {"[011]": {"in_quanta_of_2e2_over_h_per_nm_of_width": 8.6, "per_area_of_the_cross_section_per_fOhm_m2": 1.0, "the_bulk's_per_fOhm_m2": 1.08, "over_the_bulk's": 0.923, "quanta_with_the_chemical_potential_shifted_by_eV": {"-0.2": 7.83, "-0.1": 8.3, "+0.1": 8.86, "+0.2": 9.07}, "conductivity_over_the_bulk's_if_all_states_had_one_lifetime": 0.748}, "[001]": {"in_quanta_of_2e2_over_h_per_nm_of_width": 7.74, "per_area_of_the_cross_section_per_fOhm_m2": 0.9, "the_bulk's_per_fOhm_m2": 0.951, "over_the_bulk's": 0.947, "quanta_with_the_chemical_potential_shifted_by_eV": {"-0.2": 7.37, "-0.1": 7.57, "+0.1": 7.95, "+0.2": 8.11}, "conductivity_over_the_bulk's_if_all_states_had_one_lifetime": 0.748}}, "density_of_states_at_the_chemical_potential_per_eV_and_atom_of_the_conductor": 0.311, "the_bulk's_density_of_states": 0.309, "work_function_eV": 3.58, "excess_energy_eV_per_atom": 0.372, "excess_energy_per_nominal_surface_J_m2": 1.81}, "RPBE": {"lengths_scaled_by": 1.0068, "ballistic_conductance_along": {"[011]": {"in_quanta_of_2e2_over_h_per_nm_of_width": 8.56, "per_area_of_the_cross_section_per_fOhm_m2": 0.984, "the_bulk's_per_fOhm_m2": 1.06, "over_the_bulk's": 0.929, "quanta_with_the_chemical_potential_shifted_by_eV": {"-0.2": 7.87, "-0.1": 8.27, "+0.1": 8.82, "+0.2": 9.03}, "conductivity_over_the_bulk's_if_all_states_had_one_lifetime": 0.77}, "[001]": {"in_quanta_of_2e2_over_h_per_nm_of_width": 7.68, "per_area_of_the_cross_section_per_fOhm_m2": 0.882, "the_bulk's_per_fOhm_m2": 0.929, "over_the_bulk's": 0.95, "quanta_with_the_chemical_potential_shifted_by_eV": {"-0.2": 7.39, "-0.1": 7.51, "+0.1": 7.88, "+0.2": 8.05}, "conductivity_over_the_bulk's_if_all_states_had_one_lifetime": 0.77}}, "density_of_states_at_the_chemical_potential_per_eV_and_atom_of_the_conductor": 0.315, "the_bulk's_density_of_states": 0.321, "work_function_eV": 3.35, "excess_energy_eV_per_atom": 0.281, "excess_energy_per_nominal_surface_J_m2": 1.34}, "PBEsol+SOC": {"lengths_scaled_by": 0.9945, "ballistic_conductance_along": {"[011]": {"in_quanta_of_2e2_over_h_per_nm_of_width": 8.41, "per_area_of_the_cross_section_per_fOhm_m2": 0.978, "the_bulk's_per_fOhm_m2": 1.08, "over_the_bulk's": 0.906, "quanta_with_the_chemical_potential_shifted_by_eV": {"-0.2": 6.96, "-0.1": 8.0, "+0.1": 8.72, "+0.2": 8.96}, "conductivity_over_the_bulk's_if_all_states_had_one_lifetime": 0.712}, "[001]": {"in_quanta_of_2e2_over_h_per_nm_of_width": 7.59, "per_area_of_the_cross_section_per_fOhm_m2": 0.882, "the_bulk's_per_fOhm_m2": 0.948, "over_the_bulk's": 0.931, "quanta_with_the_chemical_potential_shifted_by_eV": {"-0.2": 6.51, "-0.1": 7.36, "+0.1": 7.81, "+0.2": 7.97}, "conductivity_over_the_bulk's_if_all_states_had_one_lifetime": 0.712}}, "density_of_states_at_the_chemical_potential_per_eV_and_atom_of_the_conductor": 0.326, "the_bulk's_density_of_states": 0.312}}, "agreement_on_the_conductance_per_area": {"[011]": {"range_across_methods_as_percent_of_their_mean": 2, "it_is": "below the bulk's in every method"}, "[001]": {"range_across_methods_as_percent_of_their_mean": 2, "it_is": "below the bulk's in every method"}}, "inside_the_film": {"about": "In r²SCAN. The shares of the conductance along [011] weigh each state by its projections on the atoms' spheres, which favour d orbitals.", "layers": 3, "spacings_of_the_top_layers_in_the_bulk_and_here_A": [[2.234, 2.202], [2.234, 2.202]], "percent_of_the_conductance_by_layer_from_the_top": [["TaC", 31.1], ["TaC", 37.7], ["TaC", 31.1]]}, "structure_in_r²SCAN": {"repeat_A": [[3.1587, 0.0, 0.0], [0.0, 3.1587, 0.0]], "currents'_directions": {"[011]": [1.0, 0.0, 0.0], "[001]": [0.707, 0.707, 0.0]}, "atoms_A": [["C", 1.579, 1.579, 7.429], ["Ta", 0.0, 0.0, 7.668], ["C", 0.0, 0.0, 9.75], ["Ta", 1.579, 1.579, 9.75], ["C", 1.579, 1.579, 12.071], ["Ta", 0.0, 0.0, 11.832]]}, "run_times": ["r²SCAN relaxation of a bulk crystal, in VASP, 2 runs (2 atoms): 13 to 32 s each on 16 vCPUs (AMD EPYC, Intel Xeon).", "r²SCAN bands of a bulk crystal, in VASP (2 atoms): 261 s on 16 vCPUs (Intel Xeon).", "PBEsol relaxation of a bulk crystal, in VASP, 2 runs (2 atoms): 7 to 17 s each on 16 vCPUs (AMD EPYC, Intel Xeon).", "PBEsol bands of a bulk crystal, in VASP (2 atoms): 81 s on 16 vCPUs (Intel Xeon).", "RPBE relaxation of a bulk crystal, in VASP, 2 runs (2 atoms): 14 to 15 s each on 16 vCPUs (AMD EPYC, Intel Xeon).", "RPBE bands of a bulk crystal, in VASP (2 atoms): 110 s on 16 vCPUs (Intel Xeon).", "PBEsol bands with spin–orbit coupling of a bulk crystal, in VASP (2 atoms): 362 s on 16 vCPUs (Intel Xeon).", "PBEsol relaxation of a film, in VASP, 2 runs (6 atoms): 43 to 168 s each on 16 vCPUs (AMD EPYC, Intel Xeon).", "r²SCAN relaxation of a film, in VASP (6 atoms): 159 s on 16 vCPUs (AMD EPYC).", "r²SCAN single point of a film, in VASP, 2 runs (6 atoms): 125 to 250 s each on 16 vCPUs (AMD EPYC, Intel Xeon).", "r²SCAN bands of a film, in VASP (6 atoms): 515 s on 16 vCPUs (AMD EPYC).", "r²SCAN single point of a bulk crystal, in VASP (2 atoms): 70 s on 16 vCPUs (Intel Xeon).", "PBEsol bands of a film, in VASP (6 atoms): 572 s on 16 vCPUs (Intel Xeon).", "PBEsol single point of a bulk crystal, in VASP (2 atoms): 22 s on 16 vCPUs (AMD EPYC).", "RPBE bands of a film, in VASP (6 atoms): 270 s on 16 vCPUs (AMD EPYC).", "RPBE single point of a bulk crystal, in VASP (2 atoms): 25 s on 16 vCPUs (AMD EPYC).", "PBEsol bands with spin–orbit coupling of a film, in VASP (6 atoms): 1,476 s on 16 vCPUs (Intel Xeon)."]}